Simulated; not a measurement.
{"material": "amorphous Sr₀.₈Al₀.₂O₁.₁ on GaN", "family": "amorphous insulators on GaN and silicon carbide", "design": {"channel": "GaN", "host": "Sr", "guest": "Al", "share": 0.2, "nitrogen": 0}, "what": "one periodic stack of amorphous Sr₀.₈Al₀.₂O₁.₁ and GaN(0001), with two interfaces", "formula": "Al10Ga120Sr40H18N120O64", "method": "Quenched from the melt with the learned potential PET-MAD, and partly relaxed in r²SCAN with the channel's inner planes held. The barriers use this stack's line-up, HSE06 edges for the channel, and dielectric-dependent PBE0 edges for the vibrating glass. The channel is two mirrored halves, whose backs are capped with hydrogen and face each other across a gap.", "check_against_measurements": {"summary": "Barriers for holes were compared with 18 photoemission values from three groups, mostly of simple oxides on GaN. A change of insulator within one group's values was 0.63 eV off, against 1.03 eV for predicting no change, but among the metal oxides alone it was hardly better than predicting no change. Barriers for electrons failed the same check (1.6 eV off, no better than no change), and oxynitrides, the interface's own dipole and the other properties are unchecked.", "properties": {"barrier for holes": {"bar": "missed, with an error in a change of 0.63 eV, where 0.5 was allowed and predicting no change gives 1.03", "least_change_taken_as_resolved": "0.65 eV"}}, "failed": {"barrier for electrons": "an error in a change of 1.63 eV, against a bar of 0.50 and 1.60 for predicting no change"}}, "known_limit": "Against 12 measured cases on GaN and SiC, ten of this method's conduction edges were within about 0.8 eV, as often high as low. MgO's was about 3 eV too low, and that of an oxide of Al and Ti 1.5 eV too high. So a change in the barrier for electrons between insulators was no better than predicting none.", "caveats": ["By our own rule, a cell is partly crystallised if its cations' strongest Bragg peak is over half a perfect crystal's. Glassy ones have 0.15 to 0.4 of it, and some lie between.", "The hybrid's gaps of these glasses can miss those of real films by about 2 eV either way. Silica's is 9.9 eV against a measured 8.9 (Afanas'ev and Stesmans, 2000), and MgO's barriers on GaN are 2.3 eV for holes and 0.1 for electrons, against a measured 1.2 and 2.8 (Supardan and colleagues, 2019)."], "quench_ps": 13.8, "partly_crystallised": false, "strongest_bragg_peak_of_the_cations": 0.192, "barriers_ev": {"electrons": 2.017, "holes": -0.2}, "r2scan_gap_at_one_k_point_ev": 1.218, "largest_force_left_ev_angstrom": 0.082, "structure_from_learned_potential": {"lattice_angstrom": [[9.567, 5.524, 0.0], [-9.567, 5.524, 0.0], [0.0, 0.0, 50.494]], "sites_fractional": [["Ga", 0.0016, 0.4972, 0.5536], ["Ga", 0.1637, 0.8275, 0.5537], ["Ga", 0.0041, 0.0005, 0.5549], ["Ga", 0.1678, 0.333, 0.5564], ["Ga", 0.3347, 0.6659, 0.557], ["Ga", 0.3332, 0.1633, 0.5556], ["Ga", 0.5032, 0.5065, 0.5602], ["Ga", 0.6736, 0.8357, 0.5584], ["Ga", 0.499, 0.9971, 0.5483], ["Ga", 0.6664, 0.3347, 0.5484], ["Ga", 0.8306, 0.666, 0.5542], ["Ga", 0.8304, 0.1699, 0.5585], ["N", 0.1692, 0.6653, 0.5421], ["N", 0.3312, 0.9956, 0.542], ["N", 0.1708, 0.1692, 0.5428], ["N", 0.3367, 0.5008, 0.5439], ["N", 0.5027, 0.8318, 0.5438], ["N", 0.4987, 0.3348, 0.5441], ["N", 0.6652, 0.6672, 0.5433], ["N", 0.8365, 0.0051, 0.5442], ["N", 0.6643, 0.1661, 0.5418], ["N", 0.835, 0.4981, 0.5415], ["N", 0.9994, 0.8315, 0.5418], ["N", 0.9982, 0.3295, 0.543], ["Ga", 0.1678, 0.6666, 0.5038], ["Ga", 0.3314, 0.9996, 0.503], ["Ga", 0.1665, 0.1674, 0.5043], ["Ga", 0.334, 0.4997, 0.5052], ["Ga", 0.5004, 0.83, 0.504], ["Ga", 0.4975, 0.3345, 0.5041], ["Ga", 0.6654, 0.6664, 0.5049], ["Ga", 0.8335, 0.0005, 0.5052], ["Ga", 0.6687, 0.1668, 0.5025], ["Ga", 0.8355, 0.5018, 0.5028], ["Ga", 0.9996, 0.8335, 0.5036], ["Ga", 1.0, 0.332, 0.5045], ["N", 0.0, 0.5, 0.4915], ["N", 0.1667, 0.8333, 0.4915], ["N", 0.0, 0.0, 0.4915], ["N", 0.1667, 0.3333, 0.4915], ["N", 0.3333, 0.6667, 0.4915], ["N", 0.3333, 0.1667, 0.4915], ["N", 0.5, 0.5, 0.4915], ["N", 0.6667, 0.8333, 0.4915], ["N", 0.5, 0.0, 0.4915], ["N", 0.6667, 0.3333, 0.4915], ["N", 0.8333, 0.6667, 0.4915], ["N", 0.8333, 0.1667, 0.4915], ["Ga", 0.0, 0.5, 0.4528], ["Ga", 0.1667, 0.8333, 0.4528], ["Ga", 0.0, 0.0, 0.4528], ["Ga", 0.1667, 0.3333, 0.4528], ["Ga", 0.3333, 0.6667, 0.4528], ["Ga", 0.3333, 0.1667, 0.4528], ["Ga", 0.5, 0.5, 0.4528], ["Ga", 0.6667, 0.8333, 0.4528], ["Ga", 0.5, 0.0, 0.4528], ["Ga", 0.6667, 0.3333, 0.4528], ["Ga", 0.8333, 0.6667, 0.4528], ["Ga", 0.8333, 0.1667, 0.4528], ["N", 0.1667, 0.6667, 0.4401], ["N", 0.3333, 1.0, 0.4401], ["N", 0.1667, 0.1667, 0.4401], ["N", 0.3333, 0.5, 0.4401], ["N", 0.5, 0.8333, 0.4401], ["N", 0.5, 0.3333, 0.4401], ["N", 0.6667, 0.6667, 0.4401], ["N", 0.8333, 1.0, 0.4401], ["N", 0.6667, 0.1667, 0.4401], ["N", 0.8333, 0.5, 0.4401], ["N", 0.0, 0.8333, 0.4401], ["N", 1.0, 0.3333, 0.4401], ["Ga", 0.1667, 0.6667, 0.4014], ["Ga", 0.3333, 1.0, 0.4014], ["Ga", 0.1667, 0.1667, 0.4014], ["Ga", 0.3333, 0.5, 0.4014], ["Ga", 0.5, 0.8333, 0.4014], ["Ga", 0.5, 0.3333, 0.4014], ["Ga", 0.6667, 0.6667, 0.4014], ["Ga", 0.8333, 1.0, 0.4014], ["Ga", 0.6667, 0.1667, 0.4014], ["Ga", 0.8333, 0.5, 0.4014], ["Ga", 0.0, 0.8333, 0.4014], ["Ga", 1.0, 0.3333, 0.4014], ["N", 0.0, 0.5, 0.3887], ["N", 0.1667, 0.8333, 0.3887], ["N", 0.0, 0.0, 0.3887], ["N", 0.1667, 0.3333, 0.3887], ["N", 0.3333, 0.6667, 0.3887], ["N", 0.3333, 0.1667, 0.3887], ["N", 0.5, 0.5, 0.3887], ["N", 0.6667, 0.8333, 0.3887], ["N", 0.5, 0.0, 0.3887], ["N", 0.6667, 0.3333, 0.3887], ["N", 0.8333, 0.6667, 0.3887], ["N", 0.8333, 0.1667, 0.3887], ["Ga", 0.0, 0.5, 0.3499], ["Ga", 0.1667, 0.8333, 0.3499], ["Ga", 0.0, 0.0, 0.3499], ["Ga", 0.1667, 0.3333, 0.3499], ["Ga", 0.3333, 0.6667, 0.3499], ["Ga", 0.3333, 0.1667, 0.3499], ["Ga", 0.5, 0.5, 0.3499], ["Ga", 0.6667, 0.8333, 0.3499], ["Ga", 0.5, 0.0, 0.3499], ["Ga", 0.6667, 0.3333, 0.3499], ["Ga", 0.8333, 0.6667, 0.3499], ["Ga", 0.8333, 0.1667, 0.3499], ["N", 0.1667, 0.6667, 0.3372], ["N", 0.3333, 1.0, 0.3372], ["N", 0.1667, 0.1667, 0.3372], ["N", 0.3333, 0.5, 0.3372], ["N", 0.5, 0.8333, 0.3372], ["N", 0.5, 0.3333, 0.3372], ["N", 0.6667, 0.6667, 0.3372], ["N", 0.8333, 1.0, 0.3372], ["N", 0.6667, 0.1667, 0.3372], ["N", 0.8333, 0.5, 0.3372], ["N", 0.0, 0.8333, 0.3372], ["N", 1.0, 0.3333, 0.3372], ["H", 0.3333, 1.0, 0.317], ["H", 0.1667, 0.1667, 0.317], ["H", 0.3333, 0.5, 0.317], ["H", 0.5, 0.8333, 0.317], ["H", 0.6667, 0.6667, 0.317], ["H", 0.6667, 0.1667, 0.317], ["H", 0.8333, 0.5, 0.317], ["H", 0.0, 0.8333, 0.317], ["H", 1.0, 0.3333, 0.317], ["Ga", 0.9872, 0.476, 0.0016], ["Ga", 0.1601, 0.8235, 0.9979], ["Ga", 0.0055, 0.0074, 0.9978], ["Ga", 0.1752, 0.3343, 0.9987], ["Ga", 0.3304, 0.6626, 0.9982], ["Ga", 0.3427, 0.1613, 0.9973], ["Ga", 0.5017, 0.5019, 0.9996], ["Ga", 0.6683, 0.8356, 0.0061], ["Ga", 0.5104, 0.0047, 0.9963], ["Ga", 0.6688, 0.3358, 0.0092], ["Ga", 0.8325, 0.6597, 0.9965], ["Ga", 0.8376, 0.1868, 0.0015], ["N", 0.1584, 0.6541, 0.0112], ["N", 0.3351, 0.9902, 0.011], ["N", 0.177, 0.1677, 0.0113], ["N", 0.3366, 0.5017, 0.0129], ["N", 0.4983, 0.8325, 0.0115], ["N", 0.5007, 0.3352, 0.013], ["N", 0.671, 0.6683, 0.0121], ["N", 0.8342, 0.009, 0.011], ["N", 0.6652, 0.1665, 0.0145], ["N", 0.8366, 0.5026, 0.0143], ["N", 0.9955, 0.8327, 0.0107], ["N", 0.0132, 0.3287, 0.0155], ["Ga", 0.1661, 0.6656, 0.0505], ["Ga", 0.3333, 0.9985, 0.05], ["Ga", 0.1685, 0.1674, 0.0503], ["Ga", 0.3327, 0.5001, 0.0511], ["Ga", 0.4974, 0.8331, 0.0513], ["Ga", 0.4967, 0.3328, 0.0521], ["Ga", 0.6675, 0.665, 0.0516], ["Ga", 0.8361, 0.0028, 0.0514], ["Ga", 0.6656, 0.1637, 0.0529], ["Ga", 0.8363, 0.5033, 0.0528], ["Ga", 0.9998, 0.8335, 0.05], ["Ga", 0.0029, 0.3334, 0.0528], ["N", 0.0, 0.5, 0.0641], ["N", 0.1667, 0.8333, 0.0641], ["N", 0.0, 0.0, 0.0641], ["N", 0.1667, 0.3333, 0.0641], ["N", 0.3333, 0.6667, 0.0641], ["N", 0.3333, 0.1667, 0.0641], ["N", 0.5, 0.5, 0.0641], ["N", 0.6667, 0.8333, 0.0641], ["N", 0.5, 0.0, 0.0641], ["N", 0.6667, 0.3333, 0.0641], ["N", 0.8333, 0.6667, 0.0641], ["N", 0.8333, 0.1667, 0.0641], ["Ga", 0.0, 0.5, 0.1029], ["Ga", 0.1667, 0.8333, 0.1029], ["Ga", 0.0, 0.0, 0.1029], ["Ga", 0.1667, 0.3333, 0.1029], ["Ga", 0.3333, 0.6667, 0.1029], ["Ga", 0.3333, 0.1667, 0.1029], ["Ga", 0.5, 0.5, 0.1029], ["Ga", 0.6667, 0.8333, 0.1029], ["Ga", 0.5, 0.0, 0.1029], ["Ga", 0.6667, 0.3333, 0.1029], ["Ga", 0.8333, 0.6667, 0.1029], ["Ga", 0.8333, 0.1667, 0.1029], ["N", 0.1667, 0.6667, 0.1155], ["N", 0.3333, 1.0, 0.1155], ["N", 0.1667, 0.1667, 0.1155], ["N", 0.3333, 0.5, 0.1155], ["N", 0.5, 0.8333, 0.1155], ["N", 0.5, 0.3333, 0.1155], ["N", 0.6667, 0.6667, 0.1155], ["N", 0.8333, 1.0, 0.1155], ["N", 0.6667, 0.1667, 0.1155], ["N", 0.8333, 0.5, 0.1155], ["N", 0.0, 0.8333, 0.1155], ["N", 1.0, 0.3333, 0.1155], ["Ga", 0.1667, 0.6667, 0.1543], ["Ga", 0.3333, 1.0, 0.1543], ["Ga", 0.1667, 0.1667, 0.1543], ["Ga", 0.3333, 0.5, 0.1543], ["Ga", 0.5, 0.8333, 0.1543], ["Ga", 0.5, 0.3333, 0.1543], ["Ga", 0.6667, 0.6667, 0.1543], ["Ga", 0.8333, 1.0, 0.1543], ["Ga", 0.6667, 0.1667, 0.1543], ["Ga", 0.8333, 0.5, 0.1543], ["Ga", 0.0, 0.8333, 0.1543], ["Ga", 1.0, 0.3333, 0.1543], ["N", 0.0, 0.5, 0.167], ["N", 0.1667, 0.8333, 0.167], ["N", 0.0, 0.0, 0.167], ["N", 0.1667, 0.3333, 0.167], ["N", 0.3333, 0.6667, 0.167], ["N", 0.3333, 0.1667, 0.167], ["N", 0.5, 0.5, 0.167], ["N", 0.6667, 0.8333, 0.167], ["N", 0.5, 0.0, 0.167], ["N", 0.6667, 0.3333, 0.167], ["N", 0.8333, 0.6667, 0.167], ["N", 0.8333, 0.1667, 0.167], ["Ga", 0.0, 0.5, 0.2057], ["Ga", 0.1667, 0.8333, 0.2057], ["Ga", 0.0, 0.0, 0.2057], ["Ga", 0.1667, 0.3333, 0.2057], ["Ga", 0.3333, 0.6667, 0.2057], ["Ga", 0.3333, 0.1667, 0.2057], ["Ga", 0.5, 0.5, 0.2057], ["Ga", 0.6667, 0.8333, 0.2057], ["Ga", 0.5, 0.0, 0.2057], ["Ga", 0.6667, 0.3333, 0.2057], ["Ga", 0.8333, 0.6667, 0.2057], ["Ga", 0.8333, 0.1667, 0.2057], ["N", 0.1667, 0.6667, 0.2184], ["N", 0.3333, 1.0, 0.2184], ["N", 0.1667, 0.1667, 0.2184], ["N", 0.3333, 0.5, 0.2184], ["N", 0.5, 0.8333, 0.2184], ["N", 0.5, 0.3333, 0.2184], ["N", 0.6667, 0.6667, 0.2184], ["N", 0.8333, 1.0, 0.2184], ["N", 0.6667, 0.1667, 0.2184], ["N", 0.8333, 0.5, 0.2184], ["N", 0.0, 0.8333, 0.2184], ["N", 1.0, 0.3333, 0.2184], ["H", 0.3333, 1.0, 0.2386], ["H", 0.1667, 0.1667, 0.2386], ["H", 0.3333, 0.5, 0.2386], ["H", 0.5, 0.8333, 0.2386], ["H", 0.6667, 0.6667, 0.2386], ["H", 0.6667, 0.1667, 0.2386], ["H", 0.8333, 0.5, 0.2386], ["H", 0.0, 0.8333, 0.2386], ["H", 1.0, 0.3333, 0.2386], ["O", 0.5763, 0.0366, 0.962], ["O", 0.1713, 0.571, 0.7431], ["Sr", 0.9835, 0.9784, 0.8794], ["Al", 0.1656, 0.5006, 0.6036], ["O", 0.1488, 0.8435, 0.7625], ["O", 0.9003, 0.3609, 0.9141], ["Sr", 0.9549, 0.3236, 0.7315], ["Sr", 0.2466, 0.7893, 0.6425], ["Sr", 0.2585, 0.8851, 0.8721], ["Al", 0.1705, 0.9828, 0.604], ["Al", 0.3439, 0.5079, 0.9496], ["O", 0.239, 0.1385, 0.7978], ["Sr", 0.9647, 0.4926, 0.6677], ["O", 0.3176, 0.6578, 0.5934], ["O", 0.137, 0.7919, 0.9624], ["O", 0.4858, 0.5028, 0.964], ["O", 0.8764, 0.3321, 0.9744], ["O", 0.1816, 0.7779, 0.6881], ["O", 0.8063, 0.6102, 0.9616], ["Sr", 0.0158, 0.6646, 0.729], ["O", 0.2807, 0.7441, 0.9063], ["Sr", 0.3999, 0.2939, 0.8728], ["O", 0.6841, 0.8443, 0.5937], ["Sr", 0.0224, 0.0377, 0.7456], ["Al", 0.1703, 0.1475, 0.8292], ["Al", 0.2453, 0.4754, 0.7573], ["Al", 0.4785, 0.8811, 0.8353], ["O", 0.1824, 0.3599, 0.9614], ["Sr", 0.6851, 0.0026, 0.7613], ["O", 0.5523, 0.9044, 0.803], ["O", 0.8521, 0.0792, 0.7217], ["O", 0.9702, 0.6572, 0.6355], ["O", 0.379, 0.5036, 0.9154], ["Sr", 0.4145, 0.3354, 0.7756], ["Sr", 0.4497, 0.1191, 0.8172], ["Sr", 0.3038, 0.0567, 0.6791], ["O", 0.7852, 0.2404, 0.6719], ["O", 0.1623, 0.3488, 0.5926], ["O", 0.2982, 0.8221, 0.8266], ["Sr", 0.371, 0.0306, 0.7415], ["Sr", 0.5173, 0.7542, 0.6278], ["Al", 0.2346, 0.463, 0.6625], ["O", 0.8256, 0.2518, 0.7749], ["O", 0.5689, 0.3235, 0.9057], ["O", 0.721, 0.4679, 0.7853], ["O", 0.8287, 0.6785, 0.8261], ["Sr", 0.0368, 0.8545, 0.8032], ["O", 0.8397, 0.6348, 0.589], ["Sr", 0.9654, 0.8274, 0.671], ["Sr", 0.3347, 0.6927, 0.7074], ["O", 0.2266, 0.3015, 0.6593], ["O", 0.7907, 0.1785, 0.5928], ["Sr", 0.2949, 0.749, 0.7815], ["O", 0.5209, 0.0295, 0.8555], ["O", 0.0068, 0.0375, 0.9624], ["O", 0.1659, 0.9681, 0.9093], ["O", 0.0339, 0.9988, 0.5906], ["Sr", 0.5062, 0.7562, 0.8989], ["Sr", 0.356, 0.3042, 0.6217], ["O", 0.4041, 0.6038, 0.6673], ["Sr", 0.6353, 0.5554, 0.925], ["O", 0.1264, 0.4307, 0.6906], ["O", 0.5153, 0.7619, 0.8517], ["O", 0.4949, 0.9137, 0.7284], ["Sr", 0.6423, 0.1773, 0.6312], ["Sr", 0.3076, 0.3448, 0.7082], ["Sr", 0.6597, 0.9919, 0.6882], ["O", 0.5842, 0.3652, 0.8375], ["O", 0.5707, 0.3395, 0.6448], ["O", 0.9209, 0.3285, 0.8481], ["O", 0.8411, 0.6039, 0.6904], ["Sr", 0.0827, 0.377, 0.8806], ["Sr", 0.6616, 0.3623, 0.6951], ["Sr", 0.9257, 0.1866, 0.9393], ["O", 0.5408, 0.1956, 0.7712], ["O", 0.9858, 0.037, 0.8284], ["O", 0.1054, 0.0364, 0.7012], ["Sr", 0.3418, 0.9385, 0.9387], ["O", 0.1587, 0.2959, 0.7486], ["O", 0.0243, 0.5215, 0.5904], ["O", 0.7649, 0.7939, 0.9074], ["O", 0.2327, 0.5007, 0.7911], ["O", 0.8222, 0.8659, 0.7727], ["O", 0.2416, 0.0727, 0.8505], ["O", 0.4927, 0.944, 0.6482], ["O", 0.4169, 0.5311, 0.7443], ["Sr", 0.6679, 0.2821, 0.9442], ["O", 0.5139, 0.5048, 0.5959], ["O", 0.3893, 0.1623, 0.9629], ["O", 0.2229, 0.3159, 0.8426], ["O", 0.4309, 0.2269, 0.7133], ["O", 0.3278, 0.6504, 0.9616], ["Al", 0.7222, 0.33, 0.7676], ["Sr", 0.7194, 0.2837, 0.8703], ["Sr", 0.7337, 0.8356, 0.82], ["Sr", 0.8739, 0.0381, 0.6143], ["Al", 0.6847, 0.5163, 0.8168], ["Sr", 0.9892, 0.1491, 0.6797], ["O", 0.8108, 0.9309, 0.6569], ["Sr", 0.7011, 0.571, 0.629], ["Sr", 0.9949, 0.2881, 0.8093], ["O", 0.1457, 0.8176, 0.5913], ["O", 0.0568, 0.1814, 0.9034], ["Sr", 0.0993, 0.585, 0.9372], ["O", 0.7923, 0.4123, 0.7364], ["O", 0.159, 0.5174, 0.6375], ["O", 0.3273, 0.1216, 0.5907], ["Al", 0.9929, 0.6564, 0.6022], ["Sr", 0.6711, 0.6374, 0.7596], ["O", 0.1834, 0.9815, 0.6378], ["Sr", 0.3746, 0.5481, 0.8277], ["Sr", 0.9609, 0.8353, 0.9387], ["O", 0.5612, 0.5644, 0.8032], ["Sr", 0.2318, 0.1895, 0.934]]}, "structure_after_r2scan": {"lattice_angstrom": [[9.567, 5.524, 0.0], [-9.567, 5.524, 0.0], [0.0, 0.0, 50.494]], "sites_fractional": [["Ga", 0.0004, 0.4994, 0.5545], ["Ga", 0.164, 0.8292, 0.5545], ["Ga", 0.0036, 0.001, 0.5552], ["Ga", 0.1658, 0.3347, 0.5574], ["Ga", 0.3336, 0.6661, 0.5583], ["Ga", 0.333, 0.1658, 0.5561], ["Ga", 0.5002, 0.5032, 0.5591], ["Ga", 0.6723, 0.8342, 0.5601], ["Ga", 0.4987, 0.9982, 0.5496], ["Ga", 0.6657, 0.3352, 0.5492], ["Ga", 0.8305, 0.6669, 0.5538], ["Ga", 0.827, 0.1711, 0.5583], ["N", 0.1687, 0.6668, 0.5425], ["N", 0.331, 0.997, 0.5424], ["N", 0.1698, 0.1711, 0.5431], ["N", 0.3339, 0.5012, 0.5439], ["N", 0.5024, 0.8323, 0.5446], ["N", 0.4979, 0.3335, 0.5433], ["N", 0.6645, 0.6679, 0.5434], ["N", 0.8348, 0.0048, 0.5447], ["N", 0.6628, 0.1666, 0.5415], ["N", 0.834, 0.4984, 0.5416], ["N", 0.0001, 0.833, 0.5418], ["N", 0.9966, 0.3314, 0.5434], ["Ga", 0.1679, 0.6668, 0.5043], ["Ga", 0.3315, 0.9997, 0.5035], ["Ga", 0.1666, 0.1681, 0.5047], ["Ga", 0.3333, 0.4998, 0.5055], ["Ga", 0.5004, 0.8301, 0.5047], ["Ga", 0.4977, 0.3341, 0.5042], ["Ga", 0.6653, 0.6669, 0.5051], ["Ga", 0.8331, 0.0003, 0.5057], ["Ga", 0.6681, 0.1667, 0.5027], ["Ga", 0.8353, 0.5014, 0.5031], ["Ga", 1.0, 0.8338, 0.5039], ["Ga", 1.0, 0.3325, 0.5049], ["N", 0.0, 0.5, 0.4915], ["N", 0.1667, 0.8333, 0.4915], ["N", 0.0, 0.0, 0.4915], ["N", 0.1667, 0.3333, 0.4915], ["N", 0.3333, 0.6667, 0.4915], ["N", 0.3333, 0.1667, 0.4915], ["N", 0.5, 0.5, 0.4915], ["N", 0.6667, 0.8333, 0.4915], ["N", 0.5, 0.0, 0.4915], ["N", 0.6667, 0.3333, 0.4915], ["N", 0.8333, 0.6667, 0.4915], ["N", 0.8333, 0.1667, 0.4915], ["Ga", 0.0, 0.5, 0.4528], ["Ga", 0.1667, 0.8333, 0.4528], ["Ga", 0.0, 0.0, 0.4528], ["Ga", 0.1667, 0.3333, 0.4528], ["Ga", 0.3333, 0.6667, 0.4528], ["Ga", 0.3333, 0.1667, 0.4528], ["Ga", 0.5, 0.5, 0.4528], ["Ga", 0.6667, 0.8333, 0.4528], ["Ga", 0.5, 0.0, 0.4528], ["Ga", 0.6667, 0.3333, 0.4528], ["Ga", 0.8333, 0.6667, 0.4528], ["Ga", 0.8333, 0.1667, 0.4528], ["N", 0.1667, 0.6667, 0.4401], ["N", 0.3333, 1.0, 0.4401], ["N", 0.1667, 0.1667, 0.4401], ["N", 0.3333, 0.5, 0.4401], ["N", 0.5, 0.8333, 0.4401], ["N", 0.5, 0.3333, 0.4401], ["N", 0.6667, 0.6667, 0.4401], ["N", 0.8333, 1.0, 0.4401], ["N", 0.6667, 0.1667, 0.4401], ["N", 0.8333, 0.5, 0.4401], ["N", 0.0, 0.8333, 0.4401], ["N", 1.0, 0.3333, 0.4401], ["Ga", 0.1667, 0.6667, 0.4014], ["Ga", 0.3333, 1.0, 0.4014], ["Ga", 0.1667, 0.1667, 0.4014], ["Ga", 0.3333, 0.5, 0.4014], ["Ga", 0.5, 0.8333, 0.4014], ["Ga", 0.5, 0.3333, 0.4014], ["Ga", 0.6667, 0.6667, 0.4014], ["Ga", 0.8333, 1.0, 0.4014], ["Ga", 0.6667, 0.1667, 0.4014], ["Ga", 0.8333, 0.5, 0.4014], ["Ga", 0.0, 0.8333, 0.4014], ["Ga", 1.0, 0.3333, 0.4014], ["N", 0.0, 0.5, 0.3887], ["N", 0.1667, 0.8333, 0.3887], ["N", 0.0, 0.0, 0.3887], ["N", 0.1667, 0.3333, 0.3887], ["N", 0.3333, 0.6667, 0.3887], ["N", 0.3333, 0.1667, 0.3887], ["N", 0.5, 0.5, 0.3887], ["N", 0.6667, 0.8333, 0.3887], ["N", 0.5, 0.0, 0.3887], ["N", 0.6667, 0.3333, 0.3887], ["N", 0.8333, 0.6667, 0.3887], ["N", 0.8333, 0.1667, 0.3887], ["Ga", 0.0, 0.5, 0.3499], ["Ga", 0.1667, 0.8333, 0.3499], ["Ga", 0.0, 0.0, 0.3499], ["Ga", 0.1667, 0.3333, 0.3499], ["Ga", 0.3333, 0.6667, 0.3499], ["Ga", 0.3333, 0.1667, 0.3499], ["Ga", 0.5, 0.5, 0.3499], ["Ga", 0.6667, 0.8333, 0.3499], ["Ga", 0.5, 0.0, 0.3499], ["Ga", 0.6667, 0.3333, 0.3499], ["Ga", 0.8333, 0.6667, 0.3499], ["Ga", 0.8333, 0.1667, 0.3499], ["N", 0.1667, 0.6667, 0.3372], ["N", 0.3333, 1.0, 0.3372], ["N", 0.1667, 0.1667, 0.3372], ["N", 0.3333, 0.5, 0.3372], ["N", 0.5, 0.8333, 0.3372], ["N", 0.5, 0.3333, 0.3372], ["N", 0.6667, 0.6667, 0.3372], ["N", 0.8333, 1.0, 0.3372], ["N", 0.6667, 0.1667, 0.3372], ["N", 0.8333, 0.5, 0.3372], ["N", 0.0, 0.8333, 0.3372], ["N", 1.0, 0.3333, 0.3372], ["H", 0.3333, 1.0, 0.317], ["H", 0.1667, 0.1667, 0.317], ["H", 0.3333, 0.5, 0.317], ["H", 0.5, 0.8333, 0.317], ["H", 0.6667, 0.6667, 0.317], ["H", 0.6667, 0.1667, 0.317], ["H", 0.8333, 0.5, 0.317], ["H", 0.0, 0.8333, 0.317], ["H", 1.0, 0.3333, 0.317], ["Ga", 0.9863, 0.4769, 0.0013], ["Ga", 0.1589, 0.8233, 0.998], ["Ga", 0.0036, 0.0075, 0.9982], ["Ga", 0.1728, 0.3329, 0.9987], ["Ga", 0.3277, 0.6609, 0.9983], ["Ga", 0.3392, 0.1621, 0.9971], ["Ga", 0.4996, 0.5011, 0.9998], ["Ga", 0.6665, 0.8349, 0.0056], ["Ga", 0.5093, 0.0048, 0.9965], ["Ga", 0.6702, 0.3351, 0.0074], ["Ga", 0.8306, 0.6575, 0.9972], ["Ga", 0.8355, 0.1854, 0.0019], ["N", 0.1574, 0.6543, 0.0115], ["N", 0.3339, 0.9913, 0.0109], ["N", 0.1747, 0.1675, 0.0117], ["N", 0.3344, 0.5004, 0.0131], ["N", 0.4964, 0.8314, 0.0114], ["N", 0.5015, 0.3348, 0.0126], ["N", 0.6692, 0.6679, 0.0123], ["N", 0.8321, 0.0081, 0.0114], ["N", 0.6634, 0.1654, 0.0149], ["N", 0.836, 0.5017, 0.0147], ["N", 0.9941, 0.8324, 0.0109], ["N", 0.0118, 0.3291, 0.0154], ["Ga", 0.1656, 0.6653, 0.0504], ["Ga", 0.3332, 0.9986, 0.0497], ["Ga", 0.1684, 0.1676, 0.0503], ["Ga", 0.3322, 0.4998, 0.051], ["Ga", 0.4971, 0.8331, 0.051], ["Ga", 0.4974, 0.3328, 0.0516], ["Ga", 0.6673, 0.6652, 0.0514], ["Ga", 0.8355, 0.0026, 0.0513], ["Ga", 0.6653, 0.1643, 0.0528], ["Ga", 0.8356, 0.5025, 0.0527], ["Ga", 0.9995, 0.8333, 0.0499], ["Ga", 0.0029, 0.3336, 0.0526], ["N", 0.0, 0.5, 0.0641], ["N", 0.1667, 0.8333, 0.0641], ["N", 0.0, 0.0, 0.0641], ["N", 0.1667, 0.3333, 0.0641], ["N", 0.3333, 0.6667, 0.0641], ["N", 0.3333, 0.1667, 0.0641], ["N", 0.5, 0.5, 0.0641], ["N", 0.6667, 0.8333, 0.0641], ["N", 0.5, 0.0, 0.0641], ["N", 0.6667, 0.3333, 0.0641], ["N", 0.8333, 0.6667, 0.0641], ["N", 0.8333, 0.1667, 0.0641], ["Ga", 0.0, 0.5, 0.1029], ["Ga", 0.1667, 0.8333, 0.1029], ["Ga", 0.0, 0.0, 0.1029], ["Ga", 0.1667, 0.3333, 0.1029], ["Ga", 0.3333, 0.6667, 0.1029], ["Ga", 0.3333, 0.1667, 0.1029], ["Ga", 0.5, 0.5, 0.1029], ["Ga", 0.6667, 0.8333, 0.1029], ["Ga", 0.5, 0.0, 0.1029], ["Ga", 0.6667, 0.3333, 0.1029], ["Ga", 0.8333, 0.6667, 0.1029], ["Ga", 0.8333, 0.1667, 0.1029], ["N", 0.1667, 0.6667, 0.1155], ["N", 0.3333, 1.0, 0.1155], ["N", 0.1667, 0.1667, 0.1155], ["N", 0.3333, 0.5, 0.1155], ["N", 0.5, 0.8333, 0.1155], ["N", 0.5, 0.3333, 0.1155], ["N", 0.6667, 0.6667, 0.1155], ["N", 0.8333, 1.0, 0.1155], ["N", 0.6667, 0.1667, 0.1155], ["N", 0.8333, 0.5, 0.1155], ["N", 0.0, 0.8333, 0.1155], ["N", 1.0, 0.3333, 0.1155], ["Ga", 0.1667, 0.6667, 0.1543], ["Ga", 0.3333, 1.0, 0.1543], ["Ga", 0.1667, 0.1667, 0.1543], ["Ga", 0.3333, 0.5, 0.1543], ["Ga", 0.5, 0.8333, 0.1543], ["Ga", 0.5, 0.3333, 0.1543], ["Ga", 0.6667, 0.6667, 0.1543], ["Ga", 0.8333, 1.0, 0.1543], ["Ga", 0.6667, 0.1667, 0.1543], ["Ga", 0.8333, 0.5, 0.1543], ["Ga", 0.0, 0.8333, 0.1543], ["Ga", 1.0, 0.3333, 0.1543], ["N", 0.0, 0.5, 0.167], ["N", 0.1667, 0.8333, 0.167], ["N", 0.0, 0.0, 0.167], ["N", 0.1667, 0.3333, 0.167], ["N", 0.3333, 0.6667, 0.167], ["N", 0.3333, 0.1667, 0.167], ["N", 0.5, 0.5, 0.167], ["N", 0.6667, 0.8333, 0.167], ["N", 0.5, 0.0, 0.167], ["N", 0.6667, 0.3333, 0.167], ["N", 0.8333, 0.6667, 0.167], ["N", 0.8333, 0.1667, 0.167], ["Ga", 0.0, 0.5, 0.2057], ["Ga", 0.1667, 0.8333, 0.2057], ["Ga", 0.0, 0.0, 0.2057], ["Ga", 0.1667, 0.3333, 0.2057], ["Ga", 0.3333, 0.6667, 0.2057], ["Ga", 0.3333, 0.1667, 0.2057], ["Ga", 0.5, 0.5, 0.2057], ["Ga", 0.6667, 0.8333, 0.2057], ["Ga", 0.5, 0.0, 0.2057], ["Ga", 0.6667, 0.3333, 0.2057], ["Ga", 0.8333, 0.6667, 0.2057], ["Ga", 0.8333, 0.1667, 0.2057], ["N", 0.1667, 0.6667, 0.2184], ["N", 0.3333, 1.0, 0.2184], ["N", 0.1667, 0.1667, 0.2184], ["N", 0.3333, 0.5, 0.2184], ["N", 0.5, 0.8333, 0.2184], ["N", 0.5, 0.3333, 0.2184], ["N", 0.6667, 0.6667, 0.2184], ["N", 0.8333, 1.0, 0.2184], ["N", 0.6667, 0.1667, 0.2184], ["N", 0.8333, 0.5, 0.2184], ["N", 0.0, 0.8333, 0.2184], ["N", 1.0, 0.3333, 0.2184], ["H", 0.3333, 1.0, 0.2386], ["H", 0.1667, 0.1667, 0.2386], ["H", 0.3333, 0.5, 0.2386], ["H", 0.5, 0.8333, 0.2386], ["H", 0.6667, 0.6667, 0.2386], ["H", 0.6667, 0.1667, 0.2386], ["H", 0.8333, 0.5, 0.2386], ["H", 0.0, 0.8333, 0.2386], ["H", 1.0, 0.3333, 0.2386], ["O", 0.5727, 0.0407, 0.9623], ["O", 0.1611, 0.5972, 0.7459], ["Sr", 0.9574, 0.9592, 0.8797], ["Al", 0.1617, 0.5058, 0.605], ["O", 0.1492, 0.8753, 0.7644], ["O", 0.8971, 0.3659, 0.915], ["Sr", 0.9433, 0.3545, 0.7331], ["Sr", 0.2499, 0.7989, 0.644], ["Sr", 0.2564, 0.9034, 0.8726], ["Al", 0.1717, 0.99, 0.6047], ["Al", 0.3356, 0.5041, 0.9496], ["O", 0.2309, 0.1497, 0.8016], ["Sr", 0.9653, 0.5291, 0.6711], ["O", 0.315, 0.659, 0.5943], ["O", 0.1342, 0.7911, 0.9628], ["O", 0.4813, 0.5088, 0.9645], ["O", 0.8662, 0.3296, 0.9755], ["O", 0.171, 0.7923, 0.6887], ["O", 0.7989, 0.6015, 0.9627], ["Sr", 0.0089, 0.6976, 0.7314], ["O", 0.2911, 0.7659, 0.9068], ["Sr", 0.4178, 0.3408, 0.873], ["O", 0.6872, 0.8412, 0.5955], ["Sr", 0.0088, 0.0607, 0.7446], ["Al", 0.1701, 0.168, 0.8333], ["Al", 0.2374, 0.5, 0.7577], ["Al", 0.4834, 0.9095, 0.8381], ["O", 0.1777, 0.354, 0.9616], ["Sr", 0.683, 0.0333, 0.764], ["O", 0.5456, 0.9453, 0.8048], ["O", 0.8447, 0.1097, 0.723], ["O", 0.9684, 0.6775, 0.636], ["O", 0.3685, 0.5025, 0.9154], ["Sr", 0.3832, 0.3738, 0.7846], ["Sr", 0.4603, 0.1601, 0.8193], ["Sr", 0.2974, 0.0581, 0.6815], ["O", 0.7837, 0.2767, 0.6759], ["O", 0.1522, 0.3503, 0.5935], ["O", 0.2997, 0.7998, 0.8325], ["Sr", 0.3774, 0.0785, 0.7476], ["Sr", 0.5531, 0.8166, 0.6355], ["Al", 0.2317, 0.4927, 0.6642], ["O", 0.8156, 0.285, 0.7768], ["O", 0.5768, 0.3447, 0.9058], ["O", 0.7582, 0.5321, 0.7893], ["O", 0.8265, 0.72, 0.8331], ["Sr", 0.0155, 0.8838, 0.8019], ["O", 0.8418, 0.6393, 0.5884], ["Sr", 0.9605, 0.8538, 0.6705], ["Sr", 0.3283, 0.72, 0.7105], ["O", 0.2357, 0.3374, 0.6613], ["O", 0.7779, 0.1773, 0.5923], ["Sr", 0.2835, 0.7726, 0.7843], ["O", 0.5149, 0.0565, 0.857], ["O", 0.999, 0.037, 0.9631], ["O", 0.1445, 0.9551, 0.9107], ["O", 0.0328, 0.0008, 0.5908], ["Sr", 0.5119, 0.773, 0.9008], ["Sr", 0.3533, 0.3085, 0.6243], ["O", 0.3878, 0.6538, 0.6669], ["Sr", 0.6294, 0.5625, 0.9265], ["O", 0.1255, 0.4564, 0.6929], ["O", 0.5426, 0.8064, 0.8542], ["O", 0.4873, 0.9485, 0.7322], ["Sr", 0.6528, 0.2116, 0.6339], ["Sr", 0.2926, 0.3494, 0.7103], ["Sr", 0.6488, 0.0351, 0.6929], ["O", 0.5972, 0.4009, 0.839], ["O", 0.5778, 0.3715, 0.6454], ["O", 0.9264, 0.3546, 0.8484], ["O", 0.841, 0.6423, 0.6929], ["Sr", 0.0753, 0.3676, 0.8804], ["Sr", 0.6548, 0.3999, 0.6962], ["Sr", 0.9121, 0.1796, 0.9393], ["O", 0.5403, 0.2652, 0.7753], ["O", 0.9857, 0.0596, 0.8329], ["O", 0.0955, 0.0644, 0.7006], ["Sr", 0.338, 0.9489, 0.939], ["O", 0.1442, 0.3174, 0.751], ["O", 0.021, 0.5271, 0.5911], ["O", 0.7534, 0.8009, 0.9111], ["O", 0.2412, 0.5225, 0.792], ["O", 0.8189, 0.8911, 0.7744], ["O", 0.2564, 0.1112, 0.855], ["O", 0.49, 0.9836, 0.652], ["O", 0.407, 0.5518, 0.7446], ["Sr", 0.68, 0.2972, 0.9422], ["O", 0.5072, 0.4883, 0.594], ["O", 0.3744, 0.1646, 0.9624], ["O", 0.2298, 0.3461, 0.8426], ["O", 0.4254, 0.2382, 0.7124], ["O", 0.3177, 0.6448, 0.9619], ["Al", 0.7255, 0.3803, 0.7709], ["Sr", 0.7244, 0.31, 0.8701], ["Sr", 0.7305, 0.8676, 0.8218], ["Sr", 0.8824, 0.0572, 0.6134], ["Al", 0.6937, 0.5593, 0.8201], ["Sr", 0.9809, 0.1825, 0.6801], ["O", 0.7957, 0.9624, 0.6562], ["Sr", 0.6935, 0.5943, 0.6253], ["Sr", 0.9981, 0.3172, 0.809], ["O", 0.1469, 0.8242, 0.5921], ["O", 0.0328, 0.167, 0.9036], ["Sr", 0.1058, 0.5975, 0.9343], ["O", 0.7863, 0.4525, 0.7387], ["O", 0.1389, 0.521, 0.6384], ["O", 0.3275, 0.1284, 0.5913], ["Al", 0.9929, 0.664, 0.6032], ["Sr", 0.6622, 0.6551, 0.7615], ["O", 0.1839, 0.9988, 0.6385], ["Sr", 0.3641, 0.5942, 0.8316], ["Sr", 0.952, 0.8325, 0.9402], ["O", 0.5624, 0.5991, 0.8069], ["Sr", 0.2173, 0.1832, 0.9316]]}, "definitions": "The barrier for holes is the channel's valence edge less the insulator's, and that for electrons is the insulator's conduction edge less the channel's. By our own rule, the glass's valence edge passes over one filled level for every 20 anions, which in oxides usually puts it 0.2 to 0.7 eV under the highest, and with nitrogen can put it further. Its conduction edge passes over up to as many empty levels that are spread over fewer than ten atoms.", "run_times": ["r²SCAN and HSE06 on the channel's crystal (4 atoms): 11 s on 16 vCPUs (Intel Xeon).", "melt, quench and vibrations of the glass with PET-MAD, 6 runs (105 atoms): 1,555 to 2,218 s each on 4 vCPUs (AMD EPYC).", "r²SCAN relaxation of the glass in the DFT code, 6 runs (105 atoms): 125 to 516 s each on 16 vCPUs (AMD EPYC, Intel Xeon).", "levels of the glass in the DFT code, once with HSE06 and twice with dielectric-dependent PBE0, 6 runs (105 atoms): 268 to 539 s each on 16 vCPUs (AMD EPYC, Intel Xeon).", "melt and quench of the insulator on the channel with PET-MAD, 10 runs (282 atoms): 695 to 1,873 s each on 16 vCPUs (AMD EPYC, Intel Xeon).", "r²SCAN relaxation of the stack in the DFT code, 10 runs (372 atoms): 544 to 1,100 s each on 16 vCPUs (AMD EPYC, Intel Xeon)."]}